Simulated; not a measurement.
{"formula": "V2GaC", "space_group": "P6_3/mmc", "property": "dilute substitutional solute", "of": {"solute": "Au"}, "method": {"name": "r²SCAN supercell, relaxed in a fixed cell and corrected for its strain", "program": "dft", "known_error": "In pure non-magnetic metals, plain r²SCAN missed 22 measured heats of solution by 0.13 eV on average and up to 0.5, 32 changes of volume by 0.6 Å³ and up to 3.8, with transition metals' the worst, and 18 bindings with a vacancy by 0.07 eV and up to 0.2, and all three heats at saturation were 0.3 to 0.7 eV too high; no compound was checked."}, "notes": ["One atom of Au took the place of one of Ga or V or C in a supercell of 96 atoms that repeats every 10.1 Å, and the atoms were relaxed in the fixed cell. Each of three unlike sites was calculated."], "caution": "Some of these results are doubtful; see the notes after them.", "values": {"replaces": "Ga", "heat_of_solution_from_its_element_eV": -0.04, "chemical_potential_of_the_replaced_atom_for_that_heat_from_its_element_eV": -0.66, "heat_of_solution_at_saturation_eV": 0.07, "change_of_volume_Å3_per_solute_atom": 3.5}, "structure": {"cell": {"a": 2.916, "c": 12.786}, "sites": [["V", "4f", "1/3", "2/3", 0.586], ["Ga", "2c", "1/3", "2/3", 0.25], ["C", "2a", 0, 0, 0]], "relaxed_in": "r²SCAN", "starting_structure": "a calculated one from the Materials Project"}, "ground_state": {"method": "r²SCAN", "program": "dft", "energy_above_hull_meV_per_atom": 0, "magnetic_order": "none"}, "notes_on_the_results": {"notes": ["Its heat of solution on Ga is −0.04 eV, counted from fcc Au (space group Fm-3m), so dissolving it gives off heat. That is for the growth of the host that favours the solute most, with a chemical potential, counted from the element at 0 K, of −0.66 eV for Ga, in equilibrium with solid V₂C from the Materials Project. The heat would be 2.36 eV on V and 5.21 eV on C, in the growth that favours each. So those differences needn't be site preferences. The Au prefers the site of Ga to that of V by 3.32 eV where the host is grown poorest in Ga, the site of Ga to that of V by 1.74 eV where it is poorest in V, and the site of Ga to that of V by 2.87 eV where it is poorest in C. At saturation the heat on Ga is 0.07 eV, with chemical potentials, counted from the elements at 0 K, of −0.11 eV for Au and −0.66 eV for Ga, in equilibrium with solid V₆C₅ from the Materials Project, solid VAu₂ from the Materials Project and solid V₂C from the Materials Project. The higher the heat at saturation, the less dissolves.", "With the Au on Ga, relaxing moves the nearest atoms: 6 V by 0.05 Å outwards; 6 Ga by 0.04 Å inwards. The Au stays on the site, and as nearest neighbours has 6 V at 2.74 Å and 6 Ga at 2.87 Å. By the cell's stress and the host's bulk modulus, each atom of Au would swell the crystal by 3.5 Å³, or 30% of a mean atom's volume. This state has no moments, and no run started with one on the solute.", "On V the Au would change the volume by +6.0 Å³, ends 0.53 Å off the site, and has 3 C at 2.43 Å and 3 Ga at 2.52 Å. On C it would change the volume by +18.5 Å³, ends 1.05 Å off the site, and has 6 V at 2.32 to 2.75 Å.", "No site between the atoms was calculated. Each cell was relaxed again after the Au had been pushed 0.3 Å off its place, so that no symmetry could hold it. That lowered the cell's energy by 1.16 eV for the lone Au on C, and the results above are for that form. A lower form may still have been missed. Zero-point motion and the entropy of vibrations are left out."]}, "run_times": {"this_property": ["Choice of a supercell: 3 s on 16 vCPUs (AMD EPYC).", "r²SCAN single point (8 atoms, 2,160 k-points): 11 s on 4 vCPUs (Intel Xeon 6975P-C).", "r²SCAN single point, 2 runs (8 atoms, 2,160 k-points): 15 to 16 s each on 4 vCPUs (AMD EPYC).", "r²SCAN single point, 7 runs (96 atoms): from 83 s to 5.9 min (both of those: 3×3×3 k-mesh, spin-polarised) on 16 vCPUs (AMD EPYC), summing to 21 min.", "r²SCAN single point (96 atoms, 180 k-points, spin-polarised): 28 min on 32 vCPUs (Intel Xeon).", "r²SCAN relaxation in a fixed cell, 11 runs (96 atoms, 3×3×3 k-mesh): from 42 s (4 steps) to 30 min (spin-polarised, 12 steps) on 16 vCPUs (AMD EPYC), summing to 48 min.", "Together these used 33 vCPU-hours.", "Its runs, timed or not, include those on the perfect crystal, but not any shared ones behind its elements' energies and its competing phases."]}}